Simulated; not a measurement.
{"formula": "Ag2F5", "space_group": "P-1", "property": "band gap and magnetic moments under pressure", "method": {"name": "r²SCAN, from cells of slightly less and more volume with the shape and atoms relaxed, at 0 K", "program": "dft", "known_error": "In our tests of r²SCAN on nine mostly stiff crystals without moments, the gap's dE/d ln V was on average 1.0 eV from the measured one and its dE/dP 7 meV per GPa, though a soft crystal's error per GPa can be many times that, and those tests say nothing of a magnet's slopes."}, "notes": ["The remaining notes are on the crystal's structure and ground state.", "r²SCAN can choose the wrong magnetic order, or give one to a crystal that really has none."], "caution": "Some of these results are doubtful; see the notes after them.", "values": {"gap_slope_with_pressure_meV_per_GPa": -17.8, "gap_slope_with_log_volume_eV": 0.43, "least_direct_gap_slope_with_log_volume_eV": -0.03, "log_moment_slope_with_log_volume": -1.1, "hydrostatic_bulk_modulus_GPa": 24.1}, "structure": {"cell": {"a": 4.923, "b": 7.373, "c": 11.178, "alpha": 88.72, "beta": 90.75, "gamma": 105.72}, "sites": [["Ag", "1a", 0, 0, 0], ["Ag", "1b", 0, 0, 0.5], ["Ag", "1c", 0, 0.5, 0], ["Ag", "1g", 0, 0.5, 0.5], ["Ag", "2i", 0.455, 0.2876, 0.2672], ["Ag", "2i", 0.4561, 0.7786, 0.2517], ["F", "2i", 0.0151, 0.6594, 0.6355], ["F", "2i", 0.069, 0.7766, 0.9234], ["F", "2i", 0.1164, 0.6256, 0.1599], ["F", "2i", 0.1639, 0.7304, 0.4079], ["F", "2i", 0.2103, 0.0551, 0.6595], ["F", "2i", 0.3092, 0.1677, 0.9133], ["F", "2i", 0.3439, 0.0497, 0.1845], ["F", "2i", 0.3878, 0.1457, 0.4191], ["F", "2i", 0.4414, 0.4749, 0.6483], ["F", "2i", 0.47, 0.5724, 0.8803]], "relaxed_in": "r²SCAN", "starting_structure": "a measured one from the Crystallography Open Database"}, "ground_state": {"method": "r²SCAN", "program": "dft", "energy_above_hull_meV_per_atom": 0, "band_gap_eV": 0.43, "magnetic_order": "ferrimagnetic"}, "notes_on_the_results": {"notes": ["With 2% less and more volume (steps of 0.02 in ln V), and the shape and atoms relaxed, in the same magnetic order, the pressure changes by +0.53 and −0.43 GPa, which is a bulk modulus of 24.1 GPa. Each 1% of volume changes a by 0.61%, b by 0.18% and c by 0.30%, and the angles too.", "The r²SCAN gap changes by −7 meV when squeezed and by +10 meV when stretched, so dE/d ln V is 0.43 eV and dE/dP is −17.8 meV per GPa.", "The least direct gap changes by +3 meV when squeezed and by +2 meV when stretched, so its dE/d ln V is −0.03 eV and its dE/dP is 1.3 meV per GPa. The two sides differ, so that slope is rough.", "The integral of the spin density's size, which is 0.10 μB per atom, changes by +2.10% when squeezed and by −2.31% when stretched, so d ln m/d ln V is −1.10.", "A slope of under 1 eV in the volume is within the method's error, so even its sign is unsure.", "The remaining notes are on the crystal's structure and ground state.", "Its opposed Ag moments are equal, as in an antiferromagnet, and it counts as ferrimagnetic only because no symmetry relates their sites.", "Against the structure on which the magnetic orders were first compared, the lowest one's relaxation strains the crystal by up to 1.1% and shifts atoms by up to 0.15 Å.", "Without a U, the gap in r²SCAN of a compound with moments on an open d shell can be several times too narrow."]}, "run_times": {"this_property": ["r²SCAN relaxation in a fixed cell, 11 runs (28 atoms, 112 k-points, spin-polarised): from 82 s (3 steps) to 3.7 min (8 steps) on 16 vCPUs (AMD EPYC), summing to 28 min.", "r²SCAN single point with band energies, 3 runs (28 atoms, 112 k-points, bands at 42 k-points, spin-polarised): 50 to 63 s each on 16 vCPUs (AMD EPYC), summing to 2.9 min.", "Together these used 8.2 vCPU-hours."]}}